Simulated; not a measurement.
{"formula": "Ge2AsS2", "space_group": "C2/m", "property": "Seebeck coefficient against doping and temperature", "of": {"carriers": "electrons"}, "method": {"name": "Boltzmann equation at a constant relaxation time, on HSE06's bands with spin–orbit coupling, as our own script fitted them to its levels and r²SCAN's", "program": "The DFT code and BoltzTraP2 26.3.1", "known_error": "In our tests on five undoped semimetals at 300 K, it had the wrong sign in two, and missed the measured coefficients by 8 to 79 μV/K, while it gave another, Fe₂VAl, a false gap of about 1 eV. In later tests with the DFT code on ScAs and WSi₂, whose bands overlap by over 1 eV, it had the right signs, and missed their small coefficients by up to 7 μV/K. Our only test on a doped crystal whose bands overlap by over 0.1 eV in r²SCAN was Cu₃SbSe₄, which is really a semiconductor, and there it missed measured coefficients by up to 370 μV/K. Our checks add no k-points between the lines that a note describes, so a value can occasionally be off by several times what they show, above all where many bands cross near an edge, as in a supercell."}, "notes": ["Each mass is that of one parabolic band with as many electrons and the same conductivity or Seebeck coefficient. Those are of the electrons alone, and count the undoped crystal's own among them. The Seebeck mass is null where no such band was found.", "While one sign of carrier conducts, the coefficient depends on how the relaxation time changes with energy, and not on its length. The second set of values has scattering in proportion to the density of states, which in doped crystals missed measurements by more, nearly always falling short, and sometimes had the wrong sign. Among undoped semimetals it had the measured sign in CoSi, NbP, NbAs, TaAs and ScAs, but on r²SCAN's bands not in Fe₂VAl.", "Doping only moves the Fermi level in the static crystal's bands, which is crude at 10²¹ per cm³. Phonon drag and polarons are left out, and whether the crystal can be so doped or so heated isn't calculated."], "caution": "Some of these results are doubtful; see the notes after them.", "values": {"net_doping_per_cm3": [1e+18, 1e+19, 1e+20, 1e+21], "seebeck_coefficient_microvolt_per_K": {"300 K": [5, 5, 5, 8], "600 K": [10, 10, 10, 16], "900 K": [14, 14, 15, 22]}, "seebeck_coefficient_with_scattering_by_density_of_states_microvolt_per_K": {"300 K": [2, 2, 3, 9], "600 K": [4, 4, 5, 16], "900 K": [5, 5, 6, 22]}, "seebeck_coefficient_by_axis_microvolt_per_K": {"best conducting": {"300 K": [6, 6, 6, 10], "600 K": [11, 11, 12, 20], "900 K": [16, 16, 17, 28]}, "second": {"300 K": [4, 4, 4, 4], "600 K": [7, 7, 7, 9], "900 K": [10, 10, 10, 13]}, "third": {"300 K": [null, null, null, null], "600 K": [null, null, null, null], "900 K": [null, null, null, null]}}, "conductivity_over_relaxation_time_1e18_per_ohm_m_s": {"300 K": [140, 140, 130, 120], "600 K": [130, 130, 130, 120], "900 K": [130, 130, 130, 120]}, "conductivity_over_relaxation_time_by_axis_1e18_per_ohm_m_s": {"best conducting": {"300 K": [250, 250, 250, 210], "600 K": [250, 250, 250, 210], "900 K": [240, 240, 240, 210]}, "second": {"300 K": [150, 150, 150, 140], "600 K": [150, 150, 150, 140], "900 K": [150, 150, 150, 140]}, "third": {"300 K": [null, null, null, null], "600 K": [null, null, null, null], "900 K": [null, null, null, null]}}, "undoped_seebeck_coefficient_microvolt_per_K": {"300 K": 5, "600 K": 10, "900 K": 14}, "undoped_seebeck_coefficient_with_scattering_by_density_of_states_microvolt_per_K": {"300 K": 2, "600 K": 4, "900 K": 5}, "undoped_seebeck_coefficient_by_axis_microvolt_per_K": {"best conducting": {"300 K": 6, "600 K": 11, "900 K": 16}, "second": {"300 K": 4, "600 K": 7, "900 K": 10}, "third": {"300 K": null, "600 K": null, "900 K": null}}, "undoped_conductivity_over_relaxation_time_1e18_per_ohm_m_s": {"300 K": 140, "600 K": 130, "900 K": 130}, "undoped_conductivity_over_relaxation_time_by_axis_1e18_per_ohm_m_s": {"best conducting": {"300 K": 250, "600 K": 250, "900 K": 240}, "second": {"300 K": 150, "600 K": 150, "900 K": 150}, "third": {"300 K": null, "600 K": null, "900 K": null}}, "undoped_carriers_of_each_sign_per_cm3": {"300 K": 2e+21, "600 K": 2e+21, "900 K": 2e+21}, "fermi_level_above_the_conduction_band_bottom_eV": {"300 K": [1.2, 1.2, 1.21, 1.35], "600 K": [1.2, 1.2, 1.21, 1.35], "900 K": [1.2, 1.2, 1.21, 1.35]}, "conductivity_mass_in_electron_masses": {"300 K": [0.9, 0.9, 0.92, 1.2], "600 K": [0.91, 0.92, 0.93, 1.2], "900 K": [0.94, 0.94, 0.96, 1.2]}, "seebeck_mass_in_electron_masses": {"300 K": [null, null, null, null], "600 K": [null, null, null, null], "900 K": [null, null, null, null]}, "overlap_of_these_bands_eV": 1.95}, "structure": {"cell": {"a": 19.172, "b": 3.482, "c": 7.141, "beta": 97.17}, "sites": [["Ge", "4i", 0.1053, 0, 0.3783], ["Ge", "4i", 0.3371, 0, 0.0869], ["As", "4i", 0.2378, 0, 0.3831], ["S", "4i", 0.0969, 0, 0.759], ["S", "4i", 0.4273, 0, 0.8272]], "relaxed_in": "r²SCAN+rVV10", "starting_structure": "a calculated one from the Alexandria database"}, "ground_state": {"method": "r²SCAN+rVV10", "program": "dft", "energy_above_hull_meV_per_atom": 197, "magnetic_order": "none"}, "notes_on_the_results": {"notes": ["The bands are r²SCAN's, corrected by a fit to HSE06's own levels at 39 k-points. Near the edges the fit misses a point that is left out of it by about 1 meV, on average.", "The bands have an overlap of 1.95 eV, against an overlap of 1.73 eV in r²SCAN with spin–orbit coupling. A narrow gap or an overlap can change much with the method, and these results with it. HSE06 was made self-consistent on a thin k-mesh, which can widen a narrow gap by about 0.05 eV.", "Within 0.3 eV of their bottom, the conduction bands have minima at a point near k = (0.19, 0.49, 0.48) (2 valleys). Here k is in the reciprocal axes of the conventional cell. Valleys with a barrier of under 15 meV between them count as one. Where two bands cross, the interpolation can make the crossing look like a valley.", "The sums count the calculated bands' states within 1.2 eV of the band edges, with BoltzTraP2's limit on the Fermi function's argument (fd._FD_XMAX) set to 60. For the second set, our script finds the mean squared velocity at each energy in bins of 0.005 meV, on up to eight randomly shifted k-meshes.", "BoltzTraP2 interpolated the bands from 2,521 k-points that symmetry leaves distinct, and misses further points in and around the overlap by about 1 meV. The crystal's lattice planes lie up to 9.5 Å apart, so each k-point near a band edge was put on a line of 16 across the zone, at right angles to those planes. As a check, the sums were repeated with lines of half as many, and with a Fourier series that is smoother from one line to the next, and on a coarser mesh of the interpolated bands, each time with other random shifts. That changes the given tables of Seebeck coefficients and conductivities by 1% or less, with a coefficient's size taken as at least 86 μV/K and at most 500. The values along an axis are null wherever it conducts under 2% as well as the best, since the fit's errors of a few meV can exceed the bands' own dispersion along it.", "If the real crystal has a gap, even HSE06 may leave it too narrow or closed, since the structure was relaxed without one, which can move the bonds that set it.", "The undoped crystal's own electrons and holes change the coefficient by 10 μV/K or more up to 10²¹ per cm³ at 300 K, up to 10²¹ at 600 K and up to 10²¹ at 900 K, and the second set's often at heavier doping and lower temperature too. Those values, of which some even have their sign reversed, hang on the overlap, and on giving electrons and holes the same relaxation time.", "The undoped values hang on the overlap, and the coefficient above all on the assumption that electrons and holes have the same relaxation time.", "The values without an axis are for grains of all orientations side by side. In so low a symmetry the axes are the conductivity's principal ones, which are found anew at each doping and temperature. It can conduct under 5% as well along the third as it does at best, so the coefficient there is of little use, and a few carriers of the other sign can set it.", "No doping that was calculated gives the coefficient the carriers' own sign, so they have no power factor.", "The remaining notes are on the crystal's structure and ground state.", "Started from a learned potential's guess instead, DFT relaxes the crystal into another form, with space group C2/m and 22.35 Å³ per atom, which is 44 meV per atom lower, and which the energy above the hull doesn't count."]}, "run_times": {"this_property": ["r²SCAN single point (10 atoms, 40 k-points): 9 s on 4 vCPUs (AMD EPYC).", "r²SCAN single point (10 atoms, 400 k-points): 9 s on 16 vCPUs (AMD EPYC).", "r²SCAN single point with band energies (10 atoms, 225 k-points, bands at 264 k-points): 16 s on 16 vCPUs (AMD EPYC).", "r²SCAN+SOC single point with band energies, 10 runs (10 atoms, 240 k-points): from 18 s (bands at 10 k-points) to 45 s (bands at 131 k-points) on 16 vCPUs (AMD EPYC), summing to 5.4 min.", "Gaussian-process model of a hybrid's correction to the bands, 3 runs: 1 s each on 4 vCPUs (Intel Xeon), summing to 3 s.", "HSE06+SOC single point with band energies, 2 runs (10 atoms, 25 k-points, light settings): 79 s (bands at 12 k-points) and 95 s (bands at 18 k-points) on 16 vCPUs (AMD EPYC).", "r²SCAN+SOC single point with band energies, 15 runs (10 atoms, 240 k-points): from 37 s to 9.7 min (both of those: bands at 128 k-points) on 16 vCPUs (Intel Xeon), summing to 28 min.", "BoltzTraP2, band interpolation and Boltzmann transport, 3 runs (10 atoms, 10 bands): from 82 s (1,307 irreducible k-points) to 4.6 min (2,521 irreducible k-points) on 16 vCPUs, summing to 8.5 min.", "BoltzTraP2, band interpolation and Boltzmann transport (10 atoms, 10 bands, 2,521 irreducible k-points): 93 s on 4 vCPUs (Intel Xeon).", "BoltzTraP2, band interpolation and search for valleys (10 atoms, 10 bands, 606 irreducible k-points): 25 s on 4 vCPUs (AMD EPYC).", "Together these used 12 vCPU-hours."]}}